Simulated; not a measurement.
{"formula": "FeCo5", "space_group": "Cmmm", "property": "Bader charges", "method": {"name": "r²SCAN, with Bader's analysis of the density", "program": "our DFT code", "known_error": "In our tests on over 100 crystals, our DFT code's and VASP's mean charges of an element differed by 0.01 e in the median, and by about 0.3 e at most, in perchlorates, where our DFT code's match a calculation with all the electrons."}, "notes": ["Sites are numbered by element in the order of the structure's list, and are given only where an element's atoms differ by 0.05 e or more.", "A Bader charge is not an oxidation state: in a salt it's usually smaller, and in an alloy it also counts how the atoms share the space.", "Our own script averages the atoms' charges, and gives any maximum of the density on a bond between two like atoms of a non-metal or metalloid to those atoms.", "Electrons between the atoms, as in an electride, count as an atom's unless the density has a maximum there.", "The remaining notes are on the crystal's structure and ground state.", "r²SCAN puts the magnetic metals Cr, Fe and Co too low in energy beside many of their compounds, so one that has been made can seem unstable, most of all where that element is among its competing phases.", "r²SCAN can give a metal moments that are too large, or that the real one lacks, and can choose the wrong order."], "caution": "The crystal's structure or ground state is in some doubt; see the notes after the results.", "values": {"mean_charges_e": {"Fe": 0.27, "Co": -0.05}, "charges_of_unlike_sites_e": {"Co1": -0.12, "Co2": -0.06, "Co3": -0.01}, "mean_basin_volumes_Å3": {"Fe": 10.6, "Co": 11.2}}, "structure": {"cell": {"a": 2.811, "b": 11.928, "c": 3.978}, "sites": [["Fe", "2a", 0, 0, 0], ["Co", "2c", 0.5, 0, 0.5], ["Co", "4i", 0, 0.3347, 0], ["Co", "4j", 0, 0.1678, 0.5]], "relaxed_in": "r²SCAN", "starting_structure": "a calculated one from the Alexandria database"}, "ground_state": {"method": "r²SCAN", "program": "our DFT code", "energy_above_hull_meV_per_atom": 3, "magnetic_order": "ferromagnetic"}, "notes_on_the_results": {"notes": ["The remaining notes are on the crystal's structure and ground state.", "The crystal's relaxation moved far from the starting structure.", "The crystal's relaxation began in space group Amm2 with 6 atoms in the primitive cell, and ended within 0.03 Å of the higher symmetry of space group Cmmm."]}, "run_times": {"this_property": ["Our DFT code, r²SCAN single point with Bader charges (6 atoms, 1,512 k-points, spin-polarised): 35 s on 16 vCPUs (AMD EPYC)."]}}